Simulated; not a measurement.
{"formula": "BaS", "space_group": "Fm-3m", "property": "orbital make-up of the electronic states", "method": {"name": "r²SCAN+rVV10, with Löwdin's projections of the states", "program": "our DFT code", "known_error": "In our tests on 61 crystals, our DFT code and VASP agreed within 0.05 eV on a centre and 1 point on a share nine times in ten, but another choice of orbitals often changes a share by 10 to 60% of itself, and typically moves a centre by 0.1 eV, or by 0.3 for an early metal's d and 0.7 for a metal's p."}, "notes": ["Our DFT code projects the states on free atoms' orbitals, made orthogonal by Löwdin's method, and our own script averages over energy, so counts and shares are approximate.", "A shell's centre is the mean energy of the middle 80% of its filled states, over all its element's atoms, and its marks are the means around their 10% and 90% points. Its count includes its share of the bonds, so a formally empty shell has one too.", "Energies are from the valence-band top, and states are counted down to −17 eV. A shell may have gaps between its marks, so its centre is a mean and needn't be a level. Weight in a distant band can pull a mark far out, and the centre too.", "The shares of the highest filled and the lowest empty state are means over any states that are degenerate with them. Those within 0.3 eV can differ, since a flatter band nearby can outweigh that state.", "The rest of the states lies in shells that aren't named, such as most elements' outer s, or in no orbital, as between the atoms. Most metals' empty p shells aren't projected on, so their neighbours' counts and shares take in part of that weight.", "The empty d shell of Ba is projected on for the shares, and not for the counts.", "The d shell of Ba is wide enough to take in part of the neighbours' states, so its weight in the filled states can be too high.", "These states are calculated without spin–orbit coupling, which would split Ba 5p.", "The remaining notes are on the crystal's structure and ground state.", "The gap in r²SCAN+rVV10 is typically 20 to 30% too narrow, by our tests."], "structure": {"cell": {"a": 6.392}, "sites": [["Ba", "4a", 0, 0, 0], ["S", "4b", 0.5, 0.5, 0.5]], "relaxed_in": "r²SCAN+rVV10", "starting_structure": "a measured one from the Crystallography Open Database"}, "values": {"filled_shells": {"Ba 5p": {"electrons_per_atom": 6.0, "centre_eV": -11.52, "lower_mark_eV": -12.2, "upper_mark_eV": -10.4}, "S 3p": {"electrons_per_atom": 5.5, "centre_eV": -0.74, "lower_mark_eV": -1.4, "upper_mark_eV": -0.3}}, "shares_within_0.3_eV_of_the_valence_band_top_percent": {"S 3p": 89, "Ba 5d": 7, "the rest": 4}, "shares_within_0.3_eV_of_the_conduction_band_bottom_percent": {"Ba 5d": 96, "S 3p": 2, "the rest": 2}, "shares_of_the_highest_filled_state_percent": {"S 3p": 97, "the rest": 3}, "shares_of_the_lowest_empty_state_percent": {"Ba 5d": 98, "the rest": 2}}, "ground_state": {"method": "r²SCAN+rVV10", "program": "our DFT code", "energy_above_hull_meV_per_atom": 0, "magnetic_order": "none"}, "notes_on_the_results": {"notes": ["The highest energy at which Ba 5p holds most of the states is −11.27 eV, and the next band begins 0.60 eV above that."]}, "run_times": {"this_property": ["Our DFT code, r²SCAN+rVV10 single point with density of states, 2 runs (2 atoms, 7×7×7 k-mesh, 15×15×15 k-mesh for the density of states): 6 to 8 s each on 4 vCPUs.", "Of these, the runs added for the analysis of the shells used 24 vCPU-seconds.", "Of these, the runs added for the analysis of the band edges used 32 vCPU-seconds."]}}